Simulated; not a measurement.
{"formula": "SiS2", "space_group": "P2_1/c", "property": "point defect", "of": {"defect": "B on Si's site", "site": ["Si", "4e", 0.0591, 0.1406, 0.3365]}, "method": {"name": "r²SCAN supercell at one k-point, searched from several starting structures in PBEsol, corrected for its size, and set against HSE06's band edges", "program": "VASP 6.6.1, with our DFT code for the band edges and the permittivity, and pydefect 0.10.1 for the correction", "known_error": "Twenty-four acceptors' levels were 0.26 eV from measured ones on average, and mostly too deep; formation energies were 0.5 eV off for Schottky and Frenkel pairs, nearly all in halides, and a like calculation of neutral oxygen vacancies was 0.8 eV off."}, "notes": ["Charges from +1 to −1 were calculated, in a supercell of 72 atoms whose images lie 10.5 Å apart. There, at one mean-value k-point, away from Γ, VASP relaxed twelve defect structures with PBEsol, and then, with r²SCAN, the best at each charge that the defect held. A relaxation stops, often at its first step in the second functional, once it is predicted to gain under 4 meV more in the first or 8 meV in the second, and that gain is counted. One that runs out of steps may have up to 50 meV left. The size correction (after Kumagai and Oba) uses a static permittivity of 5.5 to 6.4 by axis. Of three sites it is on the one that is lowest at a charge of −1, by 0.04 and 0.04 eV in PBEsol. Its other charges were started only there, and on another site its levels may differ.", "Each charge's spin was chosen at a k-point that splits degenerate levels, and in PBEsol unless another came close there, so a higher one may be the true one. Only the nearest neighbours are listed, so longer bonds may be left out. HSE06 often makes so wide a gap too narrow, by a few tenths of an eV or, in the widest, by over 2 eV, so levels may lie further from one edge or both than is given, and one just inside the true gap may be missed. The edges' error also passes into the formation energies of charged states, and of those with a shallow or localised carrier.", "The remaining notes are on the crystal's structure and ground state.", "The gap in r²SCAN is typically 20 to 30% too narrow, by our tests."], "caution": "Some of these results are doubtful; see the notes after them.", "values": {"host_band_gap_eV": 3.86, "stable_charges": [0, -1], "further_charges_may_be_stable": true, "transition_levels": [{"charges": "0/-1", "above_valence_band_eV": 1.16, "below_conduction_band_eV": 2.7}], "formation_energy_with_fermi_level_at_valence_band_top_eV": {"0": 1.55, "-1": 2.7}, "formation_energy_with_fermi_level_in_mid_gap_eV": 0.77, "growth_for_these_energies": {"favours_the_defect": "most", "chemical_potentials_from_elements_at_0_K_eV": {"B": -0.87, "Si": -1.72}, "in_equilibrium_with": ["solid BS₂"]}, "unpaired_electrons": {"0": 1, "-1": 0}, "capture_of_a_carrier": {"charge_before": 0, "captures": "electron", "zero_phonon_line_eV": 2.7, "relaxation_energy_eV": 0.5, "mean_phonon_energy_meV": 50, "huang_rhys_factor": 9.9, "classical_barrier_to_nonradiative_capture_eV": 2.44, "emission_peak_if_radiative_eV": 2.21, "emission_width_at_300_K_eV": 0.43}}, "structure": {"cell": {"a": 7.39, "b": 7.52, "c": 15.081, "beta": 101.89}, "sites": [["Si", "4e", 0.0591, 0.1406, 0.3365], ["Si", "4e", 0.1966, 0.1294, 0.6645], ["Si", "4e", 0.3653, 0.1295, 0.0009], ["S", "4e", 0.0863, 0.611, 0.9036], ["S", "4e", 0.0894, 0.1276, 0.921], ["S", "4e", 0.2242, 0.6228, 0.2308], ["S", "4e", 0.2554, 0.1409, 0.2495], ["S", "4e", 0.4054, 0.1372, 0.5843], ["S", "4e", 0.4143, 0.6184, 0.5713]], "relaxed_in": "r²SCAN", "starting_structure": "a calculated one from the Materials Project"}, "ground_state": {"method": "r²SCAN", "program": "our DFT code", "energy_above_hull_meV_per_atom": 18, "magnetic_order": "none"}, "notes_on_the_results": {"notes": ["Aligned by the mean electrostatic potential, HSE06's valence-band top lies 0.46 eV below r²SCAN's, and its conduction-band bottom 0.20 eV above r²SCAN's, whose gap is 3.20 eV with the supercell's settings. Unless it is said below, a deep level stays put while those edges move, so its depth changes by that edge's shift.", "At a charge of −1, it has 4 S at 1.94 Å, where Si had 4 S at 2.14 Å. At a charge of 0, with one unpaired electron and 78% of the atoms' spin on two S, it has 4 S at 1.90 to 1.95 Å, where Si had 4 S at 2.14 Å. At a charge of +1, with two unpaired electrons and 57% of the atoms' spin on three S, it has 4 S at 1.90 to 1.97 Å, where Si had 4 S at 2.14 Å.", "At a charge of 0 the defect can capture an electron from the conduction-band bottom, which frees 2.70 eV. The atoms then move, by 2.2 amu^½ Å in mass-weighted distance, and give 0.50 eV to phonons, so the emission peaks at 2.21 eV. Of that relaxation, 0.09 eV is the correction for the cell's size, mostly for the ions' polarisation beyond it. The motion and its forces are only those within the cell. By the forces that set off that motion, the phonons' mean energy is 50 meV, and so the Huang–Rhys factor is 9.9. That makes the band 0.37 eV wide at half its height in the cold, and 0.43 eV at 300 K. The two states' parabolas cross 2.4 eV up, which is the classical barrier to capture without light. Any error in HSE06's gap passes into these energies. Stiff modes rule the phonons' mean energy, so the Huang–Rhys factor is a lower bound. In our tests in GaN, this method's emission peaks were 0.15 to 0.9 eV too low.", "At a charge of +1, but for the move of the valence-band top to HSE06's, holes are bound hardly more deeply than in the perfect crystal, if at all, and may lie on the host. So that charge isn't counted. Whether a charge more positive than 0 is stable isn't known, since that turns on an energy that this method can't give.", "These numbers aren't settled, and are only for information. With the Fermi level at the valence-band top, the formation energy came out at 1.22 eV at a charge of +1. Counted from the valence-band top, the runs put the level (+1/0) at 0.33 eV.", "With the Fermi level less than 1.16 eV below the conduction-band bottom its energy is below zero, so it would form until it had pushed the Fermi level back.", "The remaining notes are on the crystal's structure and ground state.", "The crystal lies 18 meV per atom above another structure of this formula, one built by analogy with a form of GeS₂, in space group P2_1/c too, whose strongest bonds, judged by their lengths, form layers.", "Another structure of this formula, a measured one (COD 1010272) in space group Ibam, whose strongest bonds, judged by their lengths, form chains, lies 16 meV per atom below the crystal."]}, "run_times": {"this_property": ["Our DFT code, r²SCAN single point (36 atoms, 12 k-points): 10 s on 4 vCPUs (AMD EPYC).", "Our DFT code, HSE06 single point with band energies (36 atoms, 9 k-points, bands at 1 k-point): 1.7 min on 32 vCPUs (AMD EPYC).", "Our DFT code, r²SCAN single point with band energies (36 atoms, 24 k-points, bands at 4 k-points): 14 s on 16 vCPUs (AMD EPYC).", "Our DFT code, r²SCAN DFPT Γ-point phonons, permittivity and Born charges with their ground state (36 atoms, 12 k-points, further k-points of its own for the field's response): 2.0 min on 16 vCPUs (AMD EPYC).", "pydefect, finite-size charge corrections, 13 runs: 2 to 3 s each on 4 vCPUs (AMD EPYC), summing to 28 s.", "Its runs, timed or not, include those on the perfect crystal, and any on an element, but not those behind its hull of competing phases."]}}